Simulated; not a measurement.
{"formula": "K3Na3N2O8", "space_group": "Pbcn", "property": "band gap", "method": {"name": "HSE06, without phonons or spin–orbit coupling, but for the values that name the coupling", "program": "dft"}, "structure": {"cell": {"a": 7.253, "b": 16.022, "c": 6.976}, "sites": [["K", "4c", 0, 0.0103, 0.25], ["K", "8d", 0.2081, 0.3674, 0.0865], ["Na", "4c", 0, 0.2077, 0.25], ["Na", "4c", 0, 0.5302, 0.25], ["Na", "4c", 0, 0.7424, 0.25], ["N", "8d", 0.2399, 0.3696, 0.5177], ["O", "8d", 0.0785, 0.1348, 0.9599], ["O", "8d", 0.1444, 0.3016, 0.4488], ["O", "8d", 0.1625, 0.4434, 0.4514], ["O", "8d", 0.2307, 0.3688, 0.7166]], "relaxed_in": "r²SCAN", "starting_structure": "a calculated one from the Materials Project"}, "values": {"band_gap_eV": 6.24, "gap_type": "direct", "valence_top_at": "Γ", "conduction_bottom_at": "Γ", "least_direct_gap_eV": 6.24, "band_gap_with_spin_orbit_eV": 6.24}, "ground_state": {"method": "r²SCAN", "program": "dft", "energy_above_hull_meV_per_atom": 0, "band_gap_eV": 5.1, "magnetic_order": "none"}, "notes_on_the_results": {"notes": ["Spin–orbit coupling doesn't change the gap in r²SCAN on this structure, and so is taken not to change HSE06's."], "on_the_method": {"known_error": "In our tests on 19 crystals other than halides to which it gave over 6 eV, HSE06 missed the measured gap, mostly an edge of absorption, by 0.65 eV on average, and was usually too narrow."}}, "run_times": {"this_property": ["HSE06 single point with band energies (64 atoms, 8 k-points, bands at 5 k-points): 48 s on 32 vCPUs (AMD EPYC).", "r²SCAN+SOC single point with band energies (64 atoms, 18 k-points, with a search for the band edges over many further k-points): 70 s on 16 vCPUs (AMD EPYC).", "Together these used 44 vCPU-minutes.", "Of these, the runs added for a study of the band edges with spin–orbit coupling (methods run: r²SCAN+SOC) used 19 vCPU-minutes.", "A calculation may also rest on runs that weren't added for it."]}}